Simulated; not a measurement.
{"formula": "Cs5Au2OI", "space_group": "Immm", "property": "Mössbauer parameters", "of": {"nucleus": "197Au"}, "method": {"name": "r²SCAN+rVV10", "program": "dft", "known_error": "Those of linear gold(I) were 11 to 38% too small, and those of square-planar gold(III) up to 1.9 mm/s off, most of all where the measured one is near zero."}, "notes": ["Spin–orbit coupling is left out, which can move the gradients at and beside Au and I. In our tests it moved some heavy elements' by next to nothing, and Bi's in Bi₂Se₃ by over half.", "The line was fitted to shifts from −1.47 to +2.45 mm/s, so one outside that range may be further off.", "The remaining notes are on the crystal's structure and ground state.", "In our tests on compounds of Rh, Ir, Pd, Pt or Au with oxygen or a halogen, the gap in r²SCAN+rVV10 was typically 30 to 50% narrower than HSE06's, which may itself be too wide."], "values": {"sites": {"Au": {"isomer_shift_mm_per_s": null, "quadrupole_splitting_mm_per_s": 0.18, "Vzz_1e21_V_per_m2": 1.72, "asymmetry": 0.17, "Vzz_axis": "along a"}}}, "structure": {"cell": {"a": 5.67, "b": 8.117, "c": 16.942}, "sites": [["Cs", "2a", 0, 0, 0], ["Cs", "8l", 0, 0.2607, 0.3779], ["Au", "4i", 0, 0, 0.206], ["O", "2b", 0, 0.5, 0.5], ["I", "2d", 0.5, 0, 0.5]], "relaxed_in": "r²SCAN+rVV10", "starting_structure": "a calculated one from the Alexandria database"}, "ground_state": {"method": "r²SCAN+rVV10", "program": "dft", "energy_above_hull_meV_per_atom": 73, "magnetic_order": "none"}, "notes_on_the_results": {"notes": ["The parameters are for atoms at rest. Velocities are for the γ ray of 77.3 keV. The splitting has the sign of eQVzz, for the ground level's tabulated quadrupole moment Q of +547 mb (Stone, IAEA, INDC(NDS)-0833, 2021).", "At Au the isomer shift comes out as +8.60 mm/s.", "By Löwdin's projections in the DFT code, Au's d orbitals hold 9.83 electrons, and dxy + dx²−y² − (dxz + dyz)/2 − dz² is 0.00, with z along the axis of Vzz. These counts move charge from anions to cations, so they compare only between sites with like neighbours, and to about 0.03 electron. A positive imbalance makes Vzz more positive, but uneven p orbitals, which aren't counted, often outweigh it.", "The isomer shift is against a source in Pt, from the density at the nucleus by a straight line that is fitted to the measured shifts of 12 sites. It misses those by nearly a fifth of their range, so the shift isn't given as a value."]}, "run_times": {"this_property": ["r²SCAN+rVV10 single point with electric field gradients (9 atoms, 120 k-points): 38 s on 4 vCPUs (Intel Xeon).", "r²SCAN+rVV10 single point (9 atoms, 120 k-points): 52 s on 4 vCPUs (Intel Xeon).", "Together these used 6.0 vCPU-minutes."]}}